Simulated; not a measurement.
{"formula": "RbNb3VCl11", "space_group": "Pnma", "property": "effective masses", "method": {"name": "r²SCAN+U without spin–orbit coupling or phonons, as the bare bands' conductivity masses, averaged over each edge's carriers at 300 K", "program": "The DFT code and BoltzTraP2 26.3.1"}, "notes": ["A carrier's mass is the harmonic mean over directions.", "The distance to the next band is the least at one k-point, among the states within 0.1 eV of the edge.", "The moments are held in their order, which a real crystal may have lost at 300 K. Another order, even of nearly the same energy, can halve or double a heavy mass.", "Values are capped at 50 mₑ. A heavier mass is only rough, and the interpolation's noise can make it far too light.", "The calculated cell is nearly 4 copies of a smaller one. That folds the bands, so the next band can be the same one, brought from another wavevector.", "These masses can depend strongly on the U, and with the same U two codes differed by a quarter in one of our tests. Real carriers in such a crystal may hop as small polarons, which are left out.", "The remaining notes are on the crystal's structure and ground state.", "In our tests on five chlorides and bromides, the gap in r²SCAN with a U was up to 1.5 eV too narrow.", "r²SCAN+U can choose the wrong magnetic order, or give one to a crystal that really has none."], "caution": "Some of these results are doubtful; see the notes after them.", "values": {"electron_mass_mₑ": 44, "electron_masses_by_direction_mₑ": {"along b": 29, "along a": 40, "along c": "over 50"}, "electron_density_of_states_mass_mₑ": 8.2, "effective_density_of_conduction_states_at_300_K_per_cm3": 5.9e+20, "distance_to_the_next_conduction_band_of_its_spin_eV": 0.0, "hole_mass_mₑ": 41, "hole_masses_by_direction_mₑ": {"along b": 28, "along a": 34, "along c": "over 50"}, "hole_density_of_states_mass_mₑ": 8.4, "effective_density_of_valence_states_at_300_K_per_cm3": 6.1e+20, "distance_to_the_next_valence_band_of_its_spin_eV": 0.0}, "structure": {"cell": {"a": 13.083, "b": 6.845, "c": 17.281}, "sites": [["Rb", "4c", 0.0087, 0.25, 0.2373], ["Nb", "4c", 0.3097, 0.25, 0.853], ["Nb", "8d", 0.2474, 0.5447, 0.4865], ["V", "4c", 0.3182, 0.25, 0.6629], ["Cl", "4c", 0.1381, 0.25, 0.91], ["Cl", "4c", 0.1723, 0.25, 0.5697], ["Cl", "4c", 0.3248, 0.25, 0.4157], ["Cl", "4c", 0.3439, 0.25, 0.0794], ["Cl", "4c", 0.4626, 0.25, 0.7546], ["Cl", "8d", 0.086, 0.5027, 0.4168], ["Cl", "8d", 0.1059, 0.0051, 0.0792], ["Cl", "8d", 0.2423, 0.0084, 0.7546]], "relaxed_in": "r²SCAN+U (U = 1 eV on V)", "starting_structure": "a measured one from the Crystallography Open Database"}, "ground_state": {"method": "r²SCAN+U", "program": "dft", "energy_above_hull_meV_per_atom": 0, "magnetic_order": "antiferromagnetic"}, "notes_on_the_results": {"notes": ["Electrons: 29.0 mₑ along b, 39.6 along a and 120 along c, with a harmonic mean of 44.0. Their density-of-states mass, with all bands and valleys, is 8.24 mₑ. At the edge's own wavevector, the next band of its spin lies 0.03 eV higher. Among the states within 0.1 eV of the edge, that vertical distance falls to zero.", "Holes: 27.7 mₑ along b, 34.3 along a and 130 along c, with a harmonic mean of 41.1. Their density-of-states mass, with all bands and valleys, is 8.37 mₑ. At the edge's own wavevector, the next band of its spin lies 0.02 eV lower. Among the states within 0.1 eV of the edge, that vertical distance falls to zero.", "The gap of these bands, 0.62 eV, is well under HSE06's, 1.27, but HSE06 can overstate the gaps of such compounds, so either may be the nearer.", "A check of the slopes at some points suggests that the interpolation makes the holes about 9% too heavy."], "on_the_method": {"known_error": "We have no test on magnets or on bands as narrow as its electrons' and holes', whose masses depend strongly on the functional and the U, and whose real carriers often hop as small polarons."}}, "run_times": {"this_property": ["r²SCAN+U single point with band energies, 6 runs (128 atoms, 16 k-points, spin-polarised): from 8.0 min (bands at 11 k-points) to 82 min (bands at 160 k-points) on 16 vCPUs (Intel Xeon), summing to 4.2 h.", "BoltzTraP2, band interpolation and Boltzmann transport (128 atoms, 32 bands, 23 irreducible k-points): 2 s on 4 vCPUs (Intel Xeon).", "Together these used 68 vCPU-hours."]}}